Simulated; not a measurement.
{"formula": "FeGe2", "space_group": "I4/mcm", "property": "plasma frequency and Fermi velocity", "method": {"name": "r²SCAN", "program": "The DFT code and BoltzTraP2 26.3.1", "known_error": "In our tests on 28 metals, its plasma frequencies missed the measured ones by 13% in the median and were mostly too high, most of all in the magnets Fe and FeSn, at 1.7 and 2.6 times the measured."}, "notes": ["BoltzTraP2 interpolated the bands from 294 irreducible k-points. The sums over the Fermi surface are at 300 K, without spin–orbit coupling. The plasma frequency is Drude's, unscreened. All electrons are taken to have one mean free path λ, which isn't calculated. Correlations that make electrons heavier are left out.", "These are the figures of the magnetic order that is given, and can change much with that order.", "The remaining notes are on the crystal's structure and ground state.", "r²SCAN puts the magnetic metals Cr, Fe and Co too low in energy beside many of their compounds, so one that has been made can seem unstable, most of all where that element is among its competing phases.", "r²SCAN can give a metal moments that are too large, or that the real one lacks, and can choose the wrong order."], "structure": {"cell": {"a": 5.911, "c": 4.918}, "sites": [["Fe", "4a", 0, 0, 0.25], ["Ge", "8h", 0.1547, 0.6547, 0]], "relaxed_in": "r²SCAN", "starting_structure": "a calculated one from the Materials Project"}, "values": {"plasma_frequency_eV": 2.2, "rms_fermi_velocity_1e5_m_per_s": 4.27, "resistivity_times_mean_free_path_1e-16_ohm_m2": 47.0, "lowest_plasma_frequency_eV": 2.13, "highest_plasma_frequency_eV": 2.23, "resistivity_times_mean_free_path_along_best_axis_1e-16_ohm_m2": 46.2, "resistivity_times_mean_free_path_along_worst_axis_1e-16_ohm_m2": 47.4}, "ground_state": {"method": "r²SCAN", "program": "dft", "energy_above_hull_meV_per_atom": 130, "magnetic_order": "antiferromagnetic"}, "notes_on_the_results": {"notes": ["The plasma frequency is 2.23 eV in the ab plane and 2.13 along c, with a root mean square of 2.20.", "The resistivity times λ is 47.4 × 10⁻¹⁶ Ω m² in the ab plane and 46.2 along c, with a harmonic mean of 47.0."]}, "run_times": {"this_property": ["r²SCAN single point with band energies, 5 runs (12 atoms, 490 k-points, spin-polarised): from 40 s (bands at 58 k-points) to 78 s (bands at 320 k-points) on 16 vCPUs, summing to 4.8 min.", "BoltzTraP2, band interpolation and Boltzmann transport, 3 runs (12 atoms, 14 bands): from 5 s (294 irreducible k-points) to 6 s (125 irreducible k-points) on 4 vCPUs (AMD EPYC), summing to 17 s.", "Together these used 77 vCPU-minutes."]}}